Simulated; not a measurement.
{"material": "amorphous SiO₂/largely crystalline HfO₂ with an oxide layer of 50% Dy and 50% La, at 3.6×10¹⁴ cations/cm²", "family": "thinner and thicker dipole layers between amorphous silica and largely crystalline hafnia", "design": {"dopant": "La", "codopant": "Dy", "share": 50, "cations": 4}, "added_cations_1e14_per_cm2": {"Dy": 1.81, "La": 1.81}, "method": "Learned potentials made this structure. NEP89 quenched the two films, and PET-MAD relaxed them, and then, with every mass set to 25 u, melted the middle of the stack at 5000 K, held it at 3200 K for 4.5 ps, cooled it to 1400 K in 9 ps and then to 100 K, and relaxed it. r²SCAN in our DFT code at 500 eV (PAW, Γ point, dipole correction) then relaxed it for up to 12 steps, towards 0.12 eV/Å. Atoms tagged 0 stayed where the potentials put them, and those tagged 2 moved as one body. The undoped stacks' and crystalline oxides' values were calculated beforehand in our DFT code, with the same PAW files. A threshold shift is the vacuum step of a blank, which is the same stack with a layer of HfO₂, less this stack's. The learned potential is poor for open 4f shells, so it melted Y in place of Dy, and only the DFT relaxation tells the two apart. There Dy is trivalent, with its 4f electrons held in the core, so their levels are left out of the gap. The blank's layer has as many cations as this one. What HSE06 adds to the blank is taken from a blank with eight. No cell was tested for whether bonds still join the silica to the hafnia.", "check_against_measurements": "At this dose the method failed its check. With La, Al and Y, mean shifts from the blank were 0.165 V off, where predicting no shift gives 0.166, though the three came out in the measured order. From the stack with no layer, which wasn't the check's zero, they were 0.05 V off. The measured values were interpolated or scaled from other doses, and the other elements and quantities are unchecked at this one. Measured with Dy alone, in other stacks: about −0.25 V from a 1 nm cap, of which an unknown share reached the interface (Van Elshocht et al., Journal of Vacuum Science and Technology B 27, 209, 2009). Measured with La alone, in other stacks: −55 mV for each 10¹⁴/cm² (Suarez-Segovia et al., IEEE Electron Device Letters), and −0.35 V from a cap of unknown dose (Sato et al., VLSI Symposium 2008).", "limits": "There is no silicon channel, gate metal or fixed charge, and the layer was put at the interface by hand. The potentials have no explicit long-range electrostatics. PET-MAD's energies favour large dipoles more than r²SCAN's do, so it probably exaggerates differences between layers. The slab's free faces can set its gap. The melt's height is fixed by an assumed volume for each oxide, which the added thickness mostly repeats.", "note": "This is one small glass. Its step scatters from glass to glass by 0.6 to 1.2 V, depending on the layer, so only the mean of many is a prediction. A state's shares are as our DFT code divides it among the atoms, and another division would give other shares.", "caution": "Some of these results are doubtful; see the notes after them.", "zero_of_the_shifts": "The blank only adds HfO₂ to HfO₂, which should shift nothing, yet its vacuum step lies 0.21 ± 0.05 V from that of the stack with no layer, for an unknown cause. So the zero of these shifts is unsure by about that much, and those from the blank were mostly more negative than the measured ones.", "threshold_shift_of_all_cells_V": {"mean": -0.312, "standard_error": 0.072, "cells": 128, "mean_from_the_stack_with_no_layer": -0.099}, "r2SCAN": {"vacuum_step_hafnia_less_silica_eV": -2.204, "slab_gap_eV": 3.571, "highest_filled_state_shares": {"O": 0.95, "Si": 0.03, "Hf": 0.0, "La": 0.02, "Dy": 0.0}, "lowest_empty_state_shares": {"O": 0.39, "Si": 0.0, "Hf": 0.61, "La": 0.0, "Dy": 0.0}, "threshold_shift_V": 1.545, "largest_force_left_eV_per_angstrom": 0.097, "dopants": {"Dy": {"effective_coordination_number": 4.66, "oxygen_bond_angstrom": 2.254, "share_of_its_oxygens_on_Si": 0.6, "share_of_its_oxygens_on_Hf": 0.4}, "La": {"effective_coordination_number": 5.62, "oxygen_bond_angstrom": 2.42, "share_of_its_oxygens_on_Si": 0.55, "share_of_its_oxygens_on_Hf": 0.45}}, "Si_O_Si_bridges": 42, "oxygens_on_one_Si": 12, "O_O_bonds": 0}, "structure_from_the_learned_potentials": {"cell_angstrom": [10.5, 10.5, 28.0], "elements": "O O Si O O Si O O O O Si Si O Si O O Si Si Si O Si O O O Si Si O O O O Si Si O O O O Si O O O O O Si O Si Si O Si O O O O Si O O O O O O O O Si O Si Si Si O O Si O O O O O Hf O O O O O O Hf Hf Hf Hf O Hf Hf O O O O O O O Hf O Hf O O O O O O Hf O Hf Hf O O Hf O Hf O O O O O Hf Hf Hf O O Hf O O O Hf O O O Hf Hf O O Hf O O O O Hf Hf O O O La O O Dy O La O Dy O", "tags": "1001110011011110011100101001010001101000000101000011000101100111111101012112212121111221111122222121122112221122212211111111222211122122121122221111111111", "positions_angstrom": [[5.912, 4.045, 11.407], [4.109, 6.675, 7.618], [1.584, 4.051, 8.142], [9.568, 9.606, 12.297], [7.825, 5.355, 13.506], [2.103, 3.095, 10.899], [2.352, 7.379, 5.865], [8.678, 5.124, 7.758], [7.635, 0.701, 14.158], [8.883, 3.425, 9.823], [1.629, 8.667, 6.586], [8.713, 5.229, 12.187], [3.695, 9.714, 12.912], [1.296, 8.963, 9.723], [9.455, 2.316, 15.179], [1.655, 8.47, 8.212], [7.398, 9.168, 8.674], [4.938, 10.476, 12.157], [9.21, 10.148, 10.834], [10.292, 5.667, 11.928], [3.836, 0.393, 6.443], [2.869, 3.189, 7.674], [0.088, 7.594, 13.45], [0.127, 3.354, 7.977], [0.854, 6.887, 12.193], [7.943, 5.652, 6.394], [7.91, 9.407, 5.574], [10.454, 9.886, 9.824], [6.96, 10.434, 7.754], [4.916, 0.119, 10.543], [5.672, 6.67, 8.038], [6.789, 10.482, 6.134], [5.194, 10.15, 5.893], [2.56, 9.903, 10.036], [10.485, 9.706, 14.903], [5.534, 3.272, 6.8], [9.714, 8.908, 13.752], [0.074, 8.82, 6.098], [6.182, 8.06, 8.734], [6.534, 6.389, 6.707], [7.602, 4.289, 5.522], [2.514, 9.981, 6.191], [3.943, 3.288, 6.444], [3.039, 1.943, 10.224], [9.007, 8.393, 6.3], [8.303, 1.29, 15.523], [3.984, 0.674, 8.049], [2.973, 6.073, 6.612], [8.116, 2.613, 7.425], [3.692, 1.853, 5.689], [0.606, 2.439, 11.119], [1.853, 4.243, 9.752], [9.042, 3.619, 8.273], [3.614, 4.779, 5.79], [7.008, 1.477, 5.489], [5.304, 6.616, 11.365], [8.846, 6.849, 5.748], [2.691, 3.555, 12.31], [8.9, 3.532, 12.265], [8.65, 8.45, 7.899], [5.913, 5.393, 9.006], [3.615, 0.565, 9.641], [8.826, 1.192, 11.063], [9.522, 2.635, 11.067], [6.944, 9.697, 14.067], [6.21, 5.455, 10.669], [8.15, 8.639, 14.221], [4.826, 2.858, 15.076], [7.038, 2.917, 6.259], [7.883, 9.51, 10.161], [1.665, 5.462, 7.363], [6.671, 9.815, 18.372], [0.388, 6.101, 22.505], [3.922, 2.628, 18.773], [2.544, 4.434, 18.383], [8.028, 7.842, 20.496], [5.308, 0.847, 20.691], [1.917, 2.554, 14.995], [8.073, 2.591, 22.45], [3.93, 9.58, 18.833], [0.383, 2.601, 22.51], [5.14, 9.41, 17.144], [2.509, 7.862, 18.385], [10.429, 6.132, 17.268], [4.965, 6.147, 16.744], [0.381, 9.604, 22.511], [6.781, 4.342, 22.077], [7.937, 8.05, 18.401], [7.09, 1.907, 16.439], [3.815, 7.931, 16.791], [1.28, 6.08, 18.763], [6.31, 7.55, 17.342], [8.029, 4.34, 20.492], [8.073, 9.588, 22.456], [5.308, 4.347, 20.687], [1.53, 7.852, 22.082], [0.058, 0.849, 20.694], [2.527, 0.886, 18.324], [2.778, 7.858, 20.495], [3.854, 4.396, 16.846], [6.389, 4.665, 17.199], [8.028, 0.839, 20.498], [5.308, 7.85, 20.689], [9.194, 2.498, 18.818], [5.247, 2.841, 17.116], [0.056, 7.852, 20.695], [4.193, 2.598, 20.977], [6.779, 7.843, 22.08], [6.61, 2.551, 18.72], [4.642, 6.18, 14.766], [1.528, 0.852, 22.085], [8.078, 6.086, 22.451], [9.444, 2.596, 20.979], [1.103, 0.812, 16.808], [5.632, 2.595, 22.505], [2.824, 9.603, 22.455], [1.452, 2.742, 18.274], [4.079, 0.789, 16.821], [8.002, 4.144, 18.368], [0.051, 9.514, 16.929], [0.507, 2.801, 16.378], [8.8, 0.226, 16.658], [5.059, 1.382, 12.918], [7.877, 0.965, 18.418], [2.779, 4.35, 20.491], [2.829, 6.102, 22.446], [2.826, 2.605, 22.453], [9.446, 6.096, 20.978], [2.315, 6.502, 12.802], [9.226, 9.639, 18.839], [3.93, 6.152, 18.744], [9.442, 9.599, 20.982], [6.777, 0.842, 22.082], [9.426, 4.353, 16.97], [5.635, 6.096, 22.501], [4.196, 6.099, 20.973], [8.874, 6.103, 18.814], [0.058, 4.347, 20.693], [1.342, 4.779, 16.47], [1.449, 9.606, 18.541], [1.533, 4.35, 22.08], [4.191, 9.599, 20.98], [5.631, 9.595, 22.508], [2.779, 0.856, 20.498], [1.115, 7.78, 10.838], [6.577, 3.322, 13.352], [5.795, 9.622, 15.216], [9.2, 7.798, 16.905], [4.327, 7.503, 12.944], [6.206, 9.485, 12.625], [2.802, 4.591, 14.315], [7.838, 5.758, 10.904], [3.57, 1.149, 14.552], [1.173, 7.747, 16.809]]}, "structure_after_r2SCAN": {"cell_angstrom": [10.5, 10.5, 28.0], "elements": "O O Si O O Si O O O O Si Si O Si O O Si Si Si O Si O O O Si Si O O O O Si Si O O O O Si O O O O O Si O Si Si O Si O O O O Si O O O O O O O O Si O Si Si Si O O Si O O O O O Hf O O O O O O Hf Hf Hf Hf O Hf Hf O O O O O O O Hf O Hf O O O O O O Hf O Hf Hf O O Hf O Hf O O O O O Hf Hf Hf O O Hf O O O Hf O O O Hf Hf O O Hf O O O O Hf Hf O O O La O O Dy O La O Dy O", "tags": "1001110011011110011100101001010001101000000101000011000101100111111101012112212121111221111122222121122112221122212211111111222211122122121122221111111111", "positions_angstrom": [[5.84, 4.208, 11.448], [4.109, 6.675, 7.618], [1.584, 4.051, 8.142], [9.718, 9.767, 12.136], [7.859, 5.531, 13.515], [2.031, 3.047, 10.891], [2.352, 7.379, 5.865], [8.678, 5.124, 7.758], [7.577, 0.778, 13.909], [8.867, 3.539, 9.826], [1.629, 8.667, 6.586], [8.678, 5.338, 12.166], [3.603, 10.03, 12.8], [1.238, 9.064, 9.651], [9.097, 2.628, 14.994], [1.655, 8.47, 8.212], [7.398, 9.168, 8.674], [4.939, 10.662, 12.086], [9.225, 10.277, 10.707], [10.258, 5.764, 11.919], [3.836, 0.393, 6.443], [2.869, 3.189, 7.674], [0.117, 7.756, 13.393], [0.127, 3.354, 7.977], [0.775, 7.026, 12.086], [7.943, 5.652, 6.394], [7.91, 9.407, 5.574], [10.465, 10.091, 9.663], [6.96, 10.434, 7.754], [4.929, 0.224, 10.473], [5.672, 6.67, 8.038], [6.789, 10.482, 6.134], [5.194, 10.15, 5.893], [2.582, 9.86, 10.041], [10.377, 9.983, 14.726], [5.534, 3.272, 6.8], [9.719, 9.083, 13.589], [0.074, 8.82, 6.098], [6.182, 8.06, 8.734], [6.534, 6.389, 6.707], [7.602, 4.289, 5.522], [2.514, 9.981, 6.191], [3.943, 3.288, 6.444], [2.912, 1.893, 10.179], [9.007, 8.393, 6.3], [8.028, 1.504, 15.28], [3.984, 0.674, 8.049], [2.973, 6.073, 6.612], [8.116, 2.613, 7.425], [3.692, 1.853, 5.689], [0.516, 2.482, 11.164], [1.845, 4.231, 9.775], [9.042, 3.619, 8.273], [3.614, 4.779, 5.79], [7.008, 1.477, 5.489], [5.267, 6.765, 11.262], [8.846, 6.849, 5.748], [2.662, 3.311, 12.361], [8.833, 3.643, 12.257], [8.65, 8.45, 7.899], [5.913, 5.393, 9.006], [3.588, 0.557, 9.612], [8.733, 1.285, 10.969], [9.434, 2.72, 11.074], [6.923, 9.764, 13.903], [6.178, 5.567, 10.651], [8.155, 8.732, 13.949], [4.475, 3.246, 14.783], [7.038, 2.917, 6.259], [7.908, 9.528, 10.148], [1.665, 5.462, 7.363], [6.392, 10.164, 18.106], [0.095, 6.458, 22.236], [3.645, 2.948, 18.5], [2.236, 4.8, 18.122], [7.735, 8.199, 20.227], [5.015, 1.204, 20.422], [1.563, 2.916, 14.828], [7.78, 2.947, 22.182], [3.668, 9.932, 18.572], [0.09, 2.958, 22.241], [4.864, 9.775, 16.859], [2.264, 8.209, 18.117], [10.145, 6.494, 17.009], [4.739, 6.473, 16.532], [0.088, 9.96, 22.242], [6.487, 4.698, 21.809], [7.662, 8.408, 18.15], [6.713, 2.092, 16.069], [3.566, 8.272, 16.52], [0.987, 6.432, 18.518], [6.015, 7.832, 17.244], [7.735, 4.696, 20.224], [7.779, 9.944, 22.188], [5.014, 4.704, 20.419], [1.237, 8.209, 21.813], [-0.235, 1.206, 20.425], [2.255, 1.241, 18.043], [2.485, 8.215, 20.226], [3.575, 4.744, 16.605], [6.124, 4.948, 16.873], [7.735, 1.195, 20.229], [5.014, 8.207, 20.421], [8.903, 2.852, 18.534], [4.92, 3.12, 16.815], [-0.238, 8.208, 20.426], [3.899, 2.954, 20.708], [6.486, 8.199, 21.812], [6.332, 2.882, 18.378], [4.466, 6.483, 14.559], [1.235, 1.208, 21.816], [7.784, 6.443, 22.182], [9.15, 2.953, 20.711], [0.743, 1.189, 16.648], [5.338, 2.952, 22.236], [2.531, 9.96, 22.187], [1.173, 3.11, 18.049], [3.796, 1.115, 16.498], [7.71, 4.501, 18.088], [-0.194, 9.854, 16.743], [0.163, 3.154, 16.175], [8.536, 0.507, 16.443], [5.132, 1.57, 12.805], [7.59, 1.296, 18.156], [2.486, 4.706, 20.223], [2.536, 6.459, 22.177], [2.533, 2.962, 22.185], [9.152, 6.452, 20.71], [2.283, 6.657, 12.565], [8.957, 9.998, 18.61], [3.652, 6.494, 18.496], [9.148, 9.955, 20.714], [6.484, 1.199, 21.814], [9.133, 4.713, 16.713], [5.342, 6.452, 22.233], [3.903, 6.455, 20.705], [8.598, 6.454, 18.553], [-0.236, 4.703, 20.425], [1.058, 5.138, 16.242], [1.202, 9.948, 18.308], [1.24, 4.706, 21.811], [3.898, 9.956, 20.712], [5.337, 9.952, 22.24], [2.485, 1.213, 20.23], [0.906, 7.896, 10.726], [6.494, 3.562, 13.405], [5.853, 9.664, 15.1], [8.928, 8.165, 16.662], [4.245, 7.746, 12.749], [6.094, 9.543, 12.514], [2.584, 4.901, 14.219], [7.8, 5.867, 10.895], [3.207, 1.644, 13.948], [0.916, 8.086, 16.583]]}, "notes_on_the_results": {"known_limit": "Where our DFT code holds a lanthanide's 4f shell in the core, it uses pslibrary's PAW files with an added f projector. That projector was set by agreement with VASP, so a repeat in VASP isn't wholly independent. "}, "run_times": ["melt and quench of 2 cells with the learned potential PET-MAD, 64 runs (154 atoms): 1,974 to 5,751 s each on 4 vCPUs (AMD EPYC, Intel Xeon).", "r²SCAN relaxation in our DFT code, 128 runs (154 atoms): 101 to 719 s each on 16 vCPUs (AMD EPYC, Intel Xeon).", "HSE06 single point in our DFT code, 4 runs (154 atoms): 476 to 935 s each on 16 vCPUs (AMD EPYC, Intel Xeon)."]}